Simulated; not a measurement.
{"formula": "CsNa2VO4", "space_group": "I-42m", "property": "refractive index and optical absorption", "method": {"name": "r²SCAN by independent particles, moved to HSE06's gap, without excitons, local fields, phonons or spin–orbit coupling", "program": "dft", "known_error": "In our tests on 54 crystals with direct gaps over 1.2 eV, it missed the refractive index measured below the gap by 3% on average, while Abbe numbers were about a quarter too high, and absorption near the edge was often only half the measured."}, "notes": ["The onsets share the error of HSE06's gap. In our tests on 35 oxides of early transition metals to which it gave over 4 eV, HSE06's gap was always wider than the measured one, mostly an edge of absorption, by 1.0 eV on average.", "Coordinates of k are in the reciprocal axes of the conventional cell.", "The remaining notes are on the crystal's structure and ground state.", "In a chromate or an alkali metal's vanadate, the gap in r²SCAN can be too wide, as four were by 15 to 23% in our tests."], "structure": {"cell": {"a": 5.878, "c": 7.737}, "sites": [["Cs", "2a", 0, 0, 0], ["Na", "4d", 0, 0.5, 0.25], ["V", "2b", 0, 0, 0.5], ["O", "8i", 0.1674, 0.1674, 0.3695]], "relaxed_in": "r²SCAN", "starting_structure": "a calculated one from the Alexandria database"}, "values": {"refractive_index_at_long_wavelengths": 1.76, "electronic_permittivity": 3.1, "refractive_index_at_589_nm": 1.79, "refractive_index_at_589_nm_by_polarisation": {"across c": 1.79, "along c": 1.8}, "birefringence_at_long_wavelengths": 0.007, "birefringence_at_589_nm": 0.007, "abbe_number": 32, "onset_of_direct_absorption_at_1_per_μm_eV": 5.41, "onset_above_band_gap_eV": 0.22, "onset_of_direct_absorption_at_10_per_μm_eV": 5.67, "direct_absorption_at_589_nm_per_μm": 0, "efficiency_of_an_ideal_solar_cell_0.5_μm_thick_by_direct_absorption_percent": 0.0}, "ground_state": {"method": "r²SCAN", "program": "dft", "energy_above_hull_meV_per_atom": 31, "magnetic_order": "none"}, "notes_on_the_results": {"notes": ["Every transition is moved up by 1.22 eV, which makes the least direct gap 5.38 eV, as in HSE06. The band gap in HSE06 is 5.18 eV, and without phonons nothing is absorbed between the two.", "The transition across r²SCAN's least direct gap, at the zone-boundary point k = (0, 0, 1), is weak: its Kane energy 2|p|²/m is 0.40 eV, as a mean over polarisations (0.60 across c and 0.00 along c). That is summed over the 2 transitions within about 0.03 eV of the lowest. The first transition at that point whose mean Kane energy is 1 eV or more lies 0.38 eV higher.", "The polarisations' onsets lie close together: their spread, from where one reaches 1 per μm to where all do, is 0.06 eV.", "Up to 12 eV, the mean ε₂, smoothed by 0.1 eV, has 6 peaks, of which the lowest in energy and the most prominent are 4.6 at 6.0 eV, 3.2 at 7.4 eV, 6.2 at 8.3 eV and 4.1 at 9.6 eV."]}, "run_times": {"this_property": ["HSE06 single point with band energies (8 atoms, 75 k-points, bands at 4 k-points): 10 s on 16 vCPUs (Intel Xeon).", "r²SCAN single point with independent-particle optics (8 atoms, 5×5×5 k-mesh, 65 bands, k·p interpolation between the k-points): 35 s on 4 vCPUs (Intel Xeon).", "r²SCAN single point with independent-particle optics (8 atoms, 5×5×5 k-mesh, 1 k-point for the optics, 21 empty bands): 13 s on 4 vCPUs (Intel Xeon).", "Together these used 5.9 vCPU-minutes."]}}